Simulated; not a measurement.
{"material": "amorphous SiO₂/largely crystalline HfO₂ with an oxide layer of 75% Ac and 25% Pm", "family": "dipole layers between amorphous silica and largely crystalline hafnia", "design": {"dopant": "Ac", "codopant": "Pm", "share": 25}, "added_cations_1e14_per_cm2": {"Ac": 5.44, "Pm": 1.81}, "method": "Learned potentials made this structure. NEP89 quenched the two films, and PET-MAD relaxed them, and then, with every mass set to 25 u, melted the middle of the stack at 5000 K, held it at 3200 K for 4.5 ps, cooled it to 1400 K in 9 ps and then to 100 K, and relaxed it. r²SCAN in our DFT code at 500 eV (PAW, Γ point, dipole correction) then relaxed it for up to 12 steps, towards 0.12 eV/Å. Atoms tagged 0 stayed where the potentials put them, and those tagged 2 moved as one body. The undoped stacks' and crystalline oxides' values were calculated beforehand in our DFT code, with the same PAW files. A threshold shift is the vacuum step of a blank, which is the same stack with a layer of HfO₂, less this stack's. The learned potential is poor for open 4f shells, so it melted La in place of Pm, and only the DFT relaxation tells the two apart. There Pm is trivalent, with its 4f electrons held in the core, so their levels are left out of the gap.", "check_against_measurements": "This method missed its check: for six elements, differences between mean shifts were 0.32 V off, where 0.25 was allowed and predicting no change gives 0.44. That supports a large change's direction, and not its size. The other quantities are unchecked. No measured shift was compared for Ac. No measured shift was compared for Pm.", "limits": "There is no silicon channel, gate metal or fixed charge, and the layer was put at the interface by hand. The potentials have no explicit long-range electrostatics. PET-MAD's energies favour large dipoles more than r²SCAN's do, so it probably exaggerates differences between layers. The slab's free faces can set its gap. The melt's height is fixed by an assumed volume for each oxide, which the added thickness mostly repeats.", "note": "This is one small glass. Its step scatters from glass to glass by 0.6 to 1.2 V, depending on the layer, so only the mean of many is a prediction. A state's shares are as our DFT code divides it among the atoms, and another division would give other shares.", "caution": "Some of these results are doubtful; see the notes after them.", "zero_of_the_shifts": "The blank only adds HfO₂ to HfO₂, which should shift nothing, yet its vacuum step lies 0.26 ± 0.05 V from that of the stack with no layer, for an unknown cause. So the zero of these shifts is unsure by about that much, and those from the blank were mostly more negative than the measured ones.", "threshold_shift_of_all_cells_V": {"mean": -0.536, "standard_error": 0.059, "cells": 127, "mean_from_the_stack_with_no_layer": -0.267}, "r2SCAN": {"vacuum_step_hafnia_less_silica_eV": 0.145, "slab_gap_eV": 3.537, "highest_filled_state_shares": {"O": 0.95, "Si": 0.0, "Hf": 0.04, "Ac": 0.0, "Pm": 0.0}, "lowest_empty_state_shares": {"O": 0.55, "Si": 0.07, "Hf": 0.01, "Ac": 0.07, "Pm": 0.31}, "threshold_shift_V": -1.841, "largest_force_left_eV_per_angstrom": 0.319, "dopants": {"Ac": {"effective_coordination_number": 5.49, "oxygen_bond_angstrom": 2.519, "share_of_its_oxygens_on_Si": 0.5, "share_of_its_oxygens_on_Hf": 0.46}, "Pm": {"effective_coordination_number": 5.15, "oxygen_bond_angstrom": 2.366, "share_of_its_oxygens_on_Si": 0.67, "share_of_its_oxygens_on_Hf": 0.42}}, "Si_O_Si_bridges": 41, "oxygens_on_one_Si": 14, "O_O_bonds": 0}, "structure_from_the_learned_potentials": {"cell_angstrom": [10.5, 10.5, 30.0], "elements": "O O O O O Si Si O O O O O O O Si O O Si O O O Si Si Si Si O O Si O O O Si O Si O O O O O O O Si O O O Si O Si O O Si Si O O Si O Si O O Si Si O O O Si O Si O O Si O Si O O O O Hf Hf O Hf Hf O O O O O O O O Hf O O Hf Hf O Hf O Hf Hf O O O Hf O Hf Hf O Hf O Hf O O O O Hf O Hf Hf O Hf O Hf O Hf O O O O O O O O O O O O O O O Hf Hf Hf O O O O O O O Ac Ac O Ac Pm O O O Ac Ac Pm O Ac O O", "tags": "00010000110000011110000101110100111110010010011010111110110100111001111021121221221111122221212221111121122211212212122211121112221211222121211211111111111111111111", "positions_angstrom": [[8.595, 2.858, 5.305], [7.49, 2.323, 7.615], [4.572, 2.184, 7.9], [4.433, 6.502, 12.022], [8.938, 7.068, 8.557], [7.246, 3.088, 6.206], [4.482, 1.883, 6.31], [7.182, 4.684, 6.489], [8.372, 3.151, 12.255], [5.44, 10.307, 8.942], [0.291, 10.341, 7.97], [3.583, 8.041, 5.853], [9.866, 8.601, 6.264], [5.073, 6.066, 6.417], [10.054, 2.414, 5.907], [10.251, 4.67, 11.586], [1.936, 5.963, 12.052], [4.976, 1.396, 9.273], [5.896, 2.024, 10.372], [5.875, 2.416, 5.626], [7.478, 7.368, 6.455], [3.532, 6.531, 6.457], [8.811, 2.454, 8.537], [4.142, 8.108, 11.888], [6.568, 6.095, 6.992], [8.854, 3.624, 9.602], [3.544, 0.676, 10.059], [3.957, 3.102, 13.889], [2.935, 6.519, 7.978], [3.359, 4.898, 10.094], [10.207, 0.818, 5.569], [3.209, 9.513, 6.441], [3.633, 3.964, 12.512], [6.966, 0.851, 15.423], [2.472, 10.057, 14.619], [1.393, 4.812, 15.401], [8.937, 1.124, 9.466], [2.65, 5.409, 5.644], [6.499, 6.269, 8.613], [2.517, 2.366, 14.326], [4.184, 0.282, 6.065], [2.167, 3.931, 6.185], [0.991, 5.881, 9.622], [8.343, 9.506, 8.082], [10.048, 2.59, 7.517], [7.734, 6.675, 9.627], [9.171, 4.003, 14.824], [9.527, 10.202, 8.979], [7.867, 5.519, 10.784], [0.786, 3.398, 5.481], [3.368, 5.295, 11.677], [2.475, 8.401, 14.35], [9.947, 9.455, 10.334], [3.846, 8.46, 10.332], [0.573, 6.003, 11.193], [2.064, 4.099, 7.819], [3.965, 9.707, 9.339], [2.762, 8.576, 12.664], [1.741, 9.798, 5.845], [8.791, 4.214, 11.084], [8.673, 8.107, 7.287], [3.147, 9.31, 8.043], [10.148, 7.26, 11.586], [5.34, 9.001, 12.435], [9.118, 8.506, 11.379], [3.262, 2.797, 5.78], [2.335, 5.307, 8.89], [7.724, 7.993, 10.62], [6.541, 10.032, 14.614], [8.871, 2.785, 13.831], [8.683, 9.338, 12.667], [0.245, 10.005, 6.38], [3.937, 2.81, 24.628], [5.05, 4.959, 18.678], [4.986, 8.138, 18.949], [1.495, 2.809, 24.689], [8.819, 1.086, 20.542], [2.644, 4.558, 24.263], [9.144, 8.058, 22.674], [0.739, 9.823, 19.042], [0.056, 6.308, 23.164], [9.185, 9.813, 24.625], [5.196, 6.334, 21.05], [2.134, 8.485, 19.768], [1.691, 6.394, 17.587], [7.459, 0.824, 19.022], [10.141, 3.14, 17.223], [9.184, 2.813, 24.627], [6.743, 2.81, 24.682], [2.643, 1.058, 24.262], [6.424, 1.061, 22.863], [7.512, 8.276, 18.852], [7.89, 4.56, 24.256], [4.194, 4.56, 20.464], [1.495, 9.807, 24.687], [0.058, 2.81, 23.158], [9.147, 1.067, 22.671], [0.913, 2.698, 18.957], [3.79, 1.3, 20.484], [8.314, 0.709, 16.283], [5.094, 2.79, 21.023], [10.192, 9.822, 20.913], [2.644, 8.057, 24.264], [1.038, 9.956, 17.085], [1.138, 6.586, 19.458], [5.306, 6.311, 23.154], [6.42, 4.561, 22.865], [7.891, 8.059, 24.256], [7.872, 6.174, 20.306], [0.8, 3.036, 15.577], [3.896, 1.061, 22.677], [10.161, 7.985, 18.92], [6.744, 6.311, 24.68], [3.937, 9.813, 24.634], [8.804, 8.039, 20.519], [3.895, 8.064, 22.677], [3.894, 7.882, 20.573], [7.893, 1.061, 24.254], [1.172, 1.059, 22.873], [0.059, 9.808, 23.158], [10.311, 6.456, 21.084], [9.16, 4.616, 20.594], [8.047, 3.069, 20.052], [5.306, 2.81, 23.155], [7.966, 5.285, 17.73], [0.21, 4.689, 19.238], [10.397, 2.739, 20.993], [1.17, 4.561, 22.877], [1.497, 6.308, 24.695], [3.94, 6.311, 24.631], [2.129, 0.788, 19.408], [6.745, 9.811, 24.682], [4.794, 9.831, 21.011], [2.77, 3.166, 19.918], [9.142, 4.566, 22.672], [3.893, 4.564, 22.674], [9.185, 6.31, 24.636], [7.633, 9.748, 20.975], [1.172, 8.055, 22.875], [6.277, 9.797, 19.468], [5.306, 9.811, 23.159], [6.528, 6.451, 18.517], [7.51, 1.881, 14.162], [6.422, 8.061, 22.865], [3.742, 7.642, 14.983], [10.224, 1.849, 13.991], [10.101, 1.098, 18.965], [8.637, 7.795, 15.448], [5.77, 1.507, 16.254], [3.418, 0.6, 16.856], [6.447, 7.651, 14.632], [2.776, 6.068, 20.441], [6.679, 0.552, 12.139], [2.669, 0.701, 12.669], [4.57, 4.025, 15.011], [4.648, 1.721, 13.227], [5.81, 6.707, 16.639], [9.966, 9.724, 15.202], [9.964, 6.04, 16.412], [3.59, 5.624, 16.5], [1.013, 7.868, 14.685], [7.621, 2.835, 17.672], [4.778, 0.727, 18.863], [2.084, 2.502, 17.139]]}, "structure_after_r2SCAN": {"cell_angstrom": [10.5, 10.5, 30.0], "elements": "O O O O O Si Si O O O O O O O Si O O Si O O O Si Si Si Si O O Si O O O Si O Si O O O O O O O Si O O O Si O Si O O Si Si O O Si O Si O O Si Si O O O Si O Si O O Si O Si O O O O Hf Hf O Hf Hf O O O O O O O O Hf O O Hf Hf O Hf O Hf Hf O O O Hf O Hf Hf O Hf O Hf O O O O Hf O Hf Hf O Hf O Hf O Hf O O O O O O O O O O O O O O O Hf Hf Hf O O O O O O O Ac Ac O Ac Pm O O O Ac Ac Pm O Ac O O", "tags": "00010000110000011110000101110100111110010010011010111110110100111001111021121221221111122221212221111121122211212212122211121112221211222121211211111111111111111111", "positions_angstrom": [[8.595, 2.858, 5.305], [7.49, 2.323, 7.615], [4.572, 2.184, 7.9], [4.487, 6.588, 11.944], [8.938, 7.068, 8.557], [7.246, 3.088, 6.206], [4.482, 1.883, 6.31], [7.182, 4.684, 6.489], [8.277, 3.211, 12.187], [5.467, 10.303, 8.869], [0.291, 10.341, 7.97], [3.583, 8.041, 5.853], [9.866, 8.601, 6.264], [5.073, 6.066, 6.417], [10.054, 2.414, 5.907], [10.247, 4.655, 11.549], [1.974, 5.907, 12.049], [5.014, 1.383, 9.257], [5.969, 2.056, 10.284], [5.875, 2.416, 5.626], [7.478, 7.368, 6.455], [3.532, 6.531, 6.457], [8.811, 2.454, 8.537], [4.08, 8.168, 11.817], [6.568, 6.095, 6.992], [8.836, 3.656, 9.558], [3.605, 0.66, 10.048], [4.095, 3.124, 13.835], [2.935, 6.519, 7.978], [3.385, 4.923, 10.069], [10.207, 0.818, 5.569], [3.209, 9.513, 6.441], [3.823, 4.034, 12.482], [6.984, 0.892, 15.333], [2.789, 9.933, 14.594], [1.487, 4.897, 15.111], [8.947, 1.125, 9.474], [2.65, 5.409, 5.644], [6.499, 6.269, 8.613], [2.673, 2.301, 14.205], [4.184, 0.282, 6.065], [2.167, 3.931, 6.185], [0.998, 5.871, 9.621], [8.343, 9.506, 8.082], [10.048, 2.59, 7.517], [7.729, 6.7, 9.627], [8.58, 4.456, 14.637], [9.527, 10.202, 8.979], [7.862, 5.554, 10.772], [0.786, 3.398, 5.481], [3.444, 5.333, 11.658], [2.487, 8.337, 14.253], [10.003, 9.392, 10.256], [3.876, 8.406, 10.227], [0.609, 5.977, 11.205], [2.064, 4.099, 7.819], [4.01, 9.7, 9.314], [2.65, 8.535, 12.532], [1.741, 9.798, 5.845], [8.774, 4.243, 11.05], [8.673, 8.107, 7.287], [3.147, 9.31, 8.043], [10.172, 7.234, 11.578], [5.088, 9.316, 12.332], [9.182, 8.495, 11.345], [3.262, 2.797, 5.78], [2.335, 5.307, 8.89], [7.747, 8.021, 10.612], [6.724, 10.084, 14.43], [8.69, 3.096, 13.843], [8.797, 9.411, 12.578], [0.245, 10.005, 6.38], [3.89, 3.282, 24.356], [4.924, 5.312, 18.446], [4.901, 8.651, 18.661], [1.448, 3.281, 24.416], [8.782, 1.557, 20.299], [2.597, 5.031, 23.99], [9.098, 8.53, 22.402], [0.673, 10.28, 18.82], [0.009, 6.78, 22.892], [9.138, 10.286, 24.352], [5.157, 6.805, 20.712], [2.107, 8.924, 19.427], [1.802, 6.622, 17.37], [7.45, 1.238, 18.787], [10.184, 3.515, 16.898], [9.138, 3.285, 24.354], [6.696, 3.283, 24.409], [2.596, 1.531, 23.99], [6.377, 1.533, 22.591], [7.437, 8.661, 18.661], [7.843, 5.032, 23.983], [4.065, 5.01, 20.236], [1.448, 10.279, 24.415], [0.011, 3.282, 22.886], [9.1, 1.539, 22.398], [0.885, 3.139, 18.735], [3.748, 1.771, 20.264], [8.312, 0.829, 16.216], [5.033, 3.283, 20.785], [10.165, 10.27, 20.677], [2.597, 8.53, 23.992], [1.013, 10.447, 16.863], [1.118, 7.034, 19.163], [5.259, 6.783, 22.882], [6.373, 5.033, 22.592], [7.844, 8.532, 23.984], [7.784, 6.68, 20.271], [1.019, 3.126, 15.43], [3.85, 1.533, 22.404], [10.129, 8.437, 18.648], [6.697, 6.783, 24.407], [3.89, 10.285, 24.361], [8.777, 8.488, 20.274], [3.848, 8.537, 22.405], [3.832, 8.361, 20.294], [7.846, 1.533, 23.981], [1.125, 1.532, 22.6], [0.012, 10.28, 22.885], [10.287, 6.897, 20.798], [9.054, 5.089, 20.245], [7.978, 3.469, 19.852], [5.259, 3.282, 22.883], [7.965, 5.586, 17.901], [0.154, 5.132, 18.93], [10.355, 3.224, 20.731], [1.123, 5.033, 22.604], [1.45, 6.78, 24.422], [3.893, 6.783, 24.358], [2.086, 1.188, 19.269], [6.698, 10.284, 24.41], [4.757, 10.276, 20.773], [2.68, 3.61, 19.741], [9.094, 5.039, 22.399], [3.846, 5.037, 22.402], [9.138, 6.782, 24.363], [7.603, 10.2, 20.752], [1.125, 8.527, 22.603], [6.258, 10.241, 19.251], [5.259, 10.284, 22.886], [6.454, 6.811, 18.464], [7.458, 2.032, 14.15], [6.375, 8.534, 22.593], [3.713, 7.402, 14.703], [10.099, 2.296, 14.04], [10.065, 1.561, 18.731], [8.62, 7.857, 15.342], [5.732, 1.457, 16.127], [3.416, 0.746, 16.779], [6.494, 7.631, 14.492], [2.696, 6.557, 20.256], [6.897, 0.691, 12.1], [3.136, 0.527, 12.71], [4.615, 4.044, 15.011], [4.877, 1.818, 13.164], [5.784, 6.915, 16.535], [9.888, 9.825, 15.102], [10.026, 6.086, 16.21], [3.649, 5.731, 16.349], [0.994, 7.968, 14.635], [7.532, 3.175, 17.404], [4.79, 1.231, 18.706], [2.201, 2.84, 17.056]]}, "notes_on_the_results": {"known_limit": "Where our DFT code holds a lanthanide's 4f shell in the core, it uses pslibrary's PAW files with an added f projector. That projector was set by agreement with VASP, so a repeat in VASP isn't wholly independent. "}, "run_times": ["melt and quench of 2 cells with the learned potential PET-MAD, 64 runs (164 atoms): 2,032 to 6,404 s each on 4 vCPUs (AMD EPYC, Intel Xeon).", "r²SCAN relaxation in our DFT code, 127 runs (164 atoms): 385 to 2,608 s each on 16 vCPUs (AMD EPYC, Intel Xeon).", "HSE06 single point in our DFT code, 4 runs (164 atoms): 927 to 1,540 s each on 16 vCPUs (AMD EPYC)."]}